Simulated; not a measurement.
{"formula": "Sr5Sn2P6", "space_group": "Pbam", "property": "electronic permittivity and Born charges", "method": {"name": "HSE06 perturbation theory, with the ions held, on the structure from r²SCAN+rVV10", "program": "dft", "known_error": "In our tests of HSE06 on 19 crystals without moments, the electronic permittivity was typically 2% from the measured one, and at worst 35% too low."}, "notes": ["Those differ slightly, which adds to the error of any difference between the runs, and can by itself fail a check.", "The structure's stability wasn't tested in HSE06.", "The values leave out spin–orbit coupling."], "caution": "Some of these results are doubtful; see the notes after them.", "values": {"electronic_permittivity": null, "refractive_index": null, "principal_refractive_indices": null, "birefringence": null, "reflectance_below_the_gap": null, "electronic_polarisability_Å3_per_formula_unit": null, "electronic_permittivity_tensor": null, "born_charges_e": null}, "structure": {"cell": {"a": 12.171, "b": 13.851, "c": 4.128}, "sites": [["Sr", "2a", 0, 0, 0], ["Sr", "4g", 0.119, 0.2399, 0], ["Sr", "4g", 0.1266, 0.5698, 0], ["Sn", "4h", 0.2158, 0.8963, 0.5], ["P", "4g", 0.1349, 0.8069, 0], ["P", "4h", 0.0789, 0.3953, 0.5], ["P", "4h", 0.1711, 0.0748, 0.5]], "relaxed_in": "r²SCAN+rVV10", "starting_structure": "a calculated one from the Materials Project"}, "ground_state": {"method": "r²SCAN+rVV10", "program": "dft", "energy_above_hull_meV_per_atom": 0, "magnetic_order": "none"}, "notes_on_the_results": {"notes": ["The numbers that follow are only as calculated, and are too unsure to count as results. The response to a field didn't converge with the k-points of our usual mesh, and no finer one was run.", "Electronic permittivity ε∞, with the ions held: 7.68 along a, 7.60 along b and 7.92 along c, with a mean of 7.73. Well below the gap and above the vibrations, the mean gives a refractive index of 2.780, and the birefringence is 0.058.", "Born charges in e, as means over directions, with their range over an element's sites: Sr +2.07 to +2.61, Sn +2.25, P −2.87 to −2.57.", "Where the gap without exact exchange is narrow or closed, as it is here, HSE06's electronic permittivity can be far off.", "The remaining notes are on the crystal's structure and ground state.", "At its size, the gap in r²SCAN+rVV10 is typically 20 to 40% too narrow, by our tests, and can be under half the real one."]}, "run_times": {"this_property": ["HSE06 single point (26 atoms, 12 k-points): 80 s on 16 vCPUs (Intel Xeon).", "HSE06 DFPT permittivity and Born charges with their ground state (26 atoms, 12 k-points): 27 min on 32 vCPUs (Intel Xeon).", "r²SCAN DFPT permittivity and Born charges with their ground state (26 atoms, 12 k-points): 2.6 min on 16 vCPUs (Intel Xeon).", "r²SCAN DFPT permittivity and Born charges with their ground state (26 atoms, 81 k-points, 162-point k-mesh for the density and further k-points of its own for the field's response): 4.5 min on 16 vCPUs (AMD EPYC).", "Together these used 17 vCPU-hours."]}}